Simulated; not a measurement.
{"formula": "Ti3Pt2Ga", "space_group": "P4/mmm", "property": "Bader charges", "method": {"name": "r²SCAN, with Bader's analysis of the density", "program": "our DFT code", "known_error": "In our tests on over 100 crystals, our DFT code's and VASP's mean charges of an element differed by 0.01 e in the median, and by about 0.3 e at most, in perchlorates, where our DFT code's match a calculation with all the electrons."}, "notes": ["Sites are numbered by element in the order of the structure's list, and are given only where an element's atoms differ by 0.05 e or more.", "A Bader charge is not an oxidation state: in a salt it's usually smaller, and in an alloy it also counts how the atoms share the space.", "Our own script averages the atoms' charges, and gives any maximum of the density on a bond between two like atoms of a non-metal or metalloid to those atoms.", "Electrons between the atoms, as in an electride, count as an atom's unless the density has a maximum there.", "The values leave out spin–orbit coupling.", "The remaining notes are on the crystal's structure and ground state.", "r²SCAN can give a metal moments that are too large, or that the real one lacks, and can choose the wrong order."], "caution": "The crystal's structure or ground state is in some doubt; see the notes after the results.", "values": {"mean_charges_e": {"Ti": 1.29, "Pt": -1.43, "Ga": -1.02}, "charges_of_unlike_sites_e": {"Ti1": 1.41, "Ti2": 1.23}, "mean_basin_volumes_Å3": {"Ti": 10.5, "Pt": 21.0, "Ga": 19.7}}, "structure": {"cell": {"a": 2.817, "c": 11.719}, "sites": [["Ti", "1a", 0, 0, 0], ["Ti", "2g", 0, 0, 0.3293], ["Pt", "2h", 0.5, 0.5, 0.1657], ["Ga", "1d", 0.5, 0.5, 0.5]], "relaxed_in": "r²SCAN", "starting_structure": "a calculated one from the Alexandria database"}, "ground_state": {"method": "r²SCAN", "program": "our DFT code", "energy_above_hull_meV_per_atom": 30, "magnetic_order": "antiferromagnetic", "kind_of_order_is_decided_in_this_method": false}, "notes_on_the_results": {"notes": ["The remaining notes are on the crystal's structure and ground state.", "The magnetic order is undecided, since the lowest states are too close to rank with confidence."]}, "run_times": {"this_property": ["Our DFT code, r²SCAN single point with Bader charges (12 atoms, 1,024 k-points, spin-polarised): 34 s on 16 vCPUs (AMD EPYC)."]}}